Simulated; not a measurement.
{"formula": "CaPtP", "space_group": "P-6m2", "property": "relaxed structure and formation energy", "method": {"name": "r²SCAN", "program": "our DFT code", "known_error": "On compounds other than oxides and halides in our tests, it missed measured formation enthalpies by 0.06 eV per atom and volumes by 1.6% on average. Its competing phases and elements may have used any of our builds. Put on one zero, their energies agreed within 0.13 meV per atom in nine of ten, but about one magnetic run in fifty ended in another state."}, "notes": ["A learned potential took the relaxation's first steps, and DFT finished it. No distortion of lower symmetry was looked for, except any that an order of spins or orbitals brings, so the crystal may be unstable against one.", "The values with spin–orbit coupling rest on a further run, with no atom moved. All the others leave it out. In our tests on six compounds, our DFT code and VASP differed by 0.01 eV per atom on average in the coupling's effect on the formation energy.", "The hull is built from a list of measured and predicted phases of these elements, in the same method. Most of those were relaxed by a learned potential and then loosely by DFT, which in a few left the potential's cell as it was.", "In our tests the cohesive energies of 22 transition metals missed by 0.4 eV per atom on average, and a compound carries its elements' errors in proportion.", "The states at the Fermi level are averaged over about 0.1 eV.", "The formation energy is relative to fcc Ca, fcc Pt and black P (measured enthalpies usually start from red P or else from white P, which lies higher).", "The relaxed crystal is itself among the listed phases, one from the Materials Project."], "values": {"formation_energy_eV_per_atom": -1.264, "energy_above_hull_meV_per_atom": 26, "cohesive_energy_eV_per_atom": 4.98, "band_gap_eV": 0.0, "states_at_fermi_level_per_eV_per_atom": 0.39, "unenhanced_sommerfeld_coefficient_mJ_per_K2_per_mol_of_atoms": 0.93, "density_g_per_cm3": 7.4, "volume_Å3_per_atom": 19.92, "magnetic_order": "none", "formation_energy_with_spin_orbit_eV_per_atom": -1.244, "band_gap_with_spin_orbit_eV": 0.0, "states_at_fermi_level_with_spin_orbit_per_eV_per_atom": 0.43, "dimensions_of_bonding": 3, "is_polar": false, "nearest_neighbours_Å": {"Pt–P": 2.33, "Ca–Pt": 3.15}, "neighbours": {"Ca": "6 Pt at 3.15 Å and 6 P at 3.15 Å [CaP₆ trigonal prism]", "Pt": "3 P at 2.33 Å and 6 Ca at 3.15 Å [PtP₃ trigonal plane]", "P": "3 Pt at 2.33 Å and 6 Ca at 3.15 Å"}, "lowest_mixture_of_other_formulas": [{"formula": "Ca3Pt2P3", "space_group": "Cmcm", "share_of_atoms": 0.485, "formation_energy_eV_per_atom": -1.238, "structure_is_from": "Alexandria"}, {"formula": "Ca4Pt5P5", "space_group": "Cmcm", "share_of_atoms": 0.424, "formation_energy_eV_per_atom": -1.167, "structure_is_by_analogy": true}, {"formula": "CaPt2", "space_group": "Fd-3m", "share_of_atoms": 0.091, "formation_energy_eV_per_atom": -1.024, "structure_is_from": "the Materials Project"}], "energy_above_that_mixture_meV_per_atom": -75}, "structure": {"cell": {"a": 4.039, "c": 4.229}, "sites": [["Ca", "1a", 0, 0, 0], ["Pt", "1d", "1/3", "2/3", 0.5], ["P", "1f", "2/3", "1/3", 0.5]], "relaxed_in": "r²SCAN", "before_relaxation": {"source": "a calculated one from the Alexandria database", "space_group": "P-6m2", "cell": {"a": 4.056, "c": 4.271}, "sites": [["Ca", "1a", 0, 0, 0], ["Pt", "1d", "1/3", "2/3", 0.5], ["P", "1f", "2/3", "1/3", 0.5]]}}, "notes_on_the_results": {"notes": ["Through its 6 P, Ca shares faces with 2 Ca, edges with 6 Ca and 6 Pt, and corners with 12 Ca (Ca–P–Ca 137°) and 6 Pt. Through its 3 P, Pt shares edges with 6 Ca, and corners with 6 Ca and 6 Pt (Pt–P–Pt 120°).", "The crystal lies 26 meV per atom above another structure of this formula, one from the Materials Project in space group Pmc2_1. That structure has a formation energy of −1.290 eV per atom and 19.7 Å³ per atom, and is listed with 12 atoms in its primitive cell. On its own mesh of k-points, that structure's gap is zero in r²SCAN. The Materials Project or the COD lists a sample in that space group.", "No lower state came from starting with parallel spins."]}, "run_times": {"relaxation_and_ground_state": ["The learned potential PET-MAD, first guess at the structure, which DFT may not use (3 atoms): 8 s on 4 vCPUs (AMD EPYC).", "Our DFT code, r²SCAN single point, 4 runs (3 atoms): from 6 s (9×9×9 k-mesh, light settings) to 10 s (9×9×9 k-mesh, spin-polarised, light settings) on 4 vCPUs (Intel Xeon), summing to 34 s.", "Our DFT code, r²SCAN relaxation (3 atoms, 9×9×9 k-mesh, 5 steps): 12 s on 4 vCPUs (Intel Xeon).", "Our DFT code, r²SCAN relaxation (3 atoms, 16×16×16 k-mesh, 5 steps): 10 s on 16 vCPUs (Intel Xeon).", "Our DFT code, r²SCAN single point with band energies (3 atoms, 900 k-points, bands at 278 k-points): 14 s on 4 vCPUs (Intel Xeon).", "Our DFT code, r²SCAN single point with density of states (3 atoms, 14×14×14 k-mesh): 21 s on 4 vCPUs (Intel Xeon).", "Our DFT code, r²SCAN+SOC single point with density of states (3 atoms, 14×14×14 k-mesh): 13 s on 16 vCPUs (Intel Xeon).", "Together these used 12 vCPU-minutes."]}}